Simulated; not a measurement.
{"material": "amorphous Si₀.₅Sn₀.₅O₁.₇₁N₀.₁₉ on GaN", "family": "amorphous insulators on GaN and silicon carbide", "design": {"channel": "GaN", "host": "Sn", "guest": "Si", "share": 0.5, "nitrogen": 0.1}, "what": "one periodic stack of amorphous Si₀.₅Sn₀.₅O₁.₇₁N₀.₁₉ and GaN(0001), with two interfaces", "formula": "Ga120Sn20H18N128O77Si20", "method": "Quenched from the melt with the learned potential PET-MAD, and partly relaxed in r²SCAN with the channel's inner planes held. The barriers use this stack's line-up, HSE06 edges for the channel, and dielectric-dependent PBE0 edges for the vibrating glass. The channel is two mirrored halves, whose backs are capped with hydrogen and face each other across a gap.", "check_against_measurements": {"summary": "Barriers for holes were compared with 18 photoemission values from three groups, mostly of simple oxides on GaN. A change of insulator within one group's values was 0.63 eV off, against 1.03 eV for predicting no change, but among the metal oxides alone it was hardly better than predicting no change. Barriers for electrons failed the same check (1.6 eV off, no better than no change), and oxynitrides, the interface's own dipole and the other properties are unchecked.", "properties": {"barrier for holes": {"bar": "missed, with an error in a change of 0.63 eV, where 0.5 was allowed and predicting no change gives 1.03", "least_change_taken_as_resolved": "0.65 eV"}}, "failed": {"barrier for electrons": "an error in a change of 1.63 eV, against a bar of 0.50 and 1.60 for predicting no change"}}, "known_limit": "Against 12 measured cases on GaN and SiC, ten of this method's conduction edges were within about 0.8 eV, as often high as low. MgO's was about 3 eV too low, and that of an oxide of Al and Ti 1.5 eV too high. So a change in the barrier for electrons between insulators was no better than predicting none.", "caveats": ["By our own rule, a cell is partly crystallised if its cations' strongest Bragg peak is over half a perfect crystal's. Glassy ones have 0.15 to 0.4 of it, and some lie between.", "The hybrid's gaps of these glasses can miss those of real films by about 2 eV either way. Silica's is 9.9 eV against a measured 8.9 (Afanas'ev and Stesmans, 2000), and MgO's barriers on GaN are 2.3 eV for holes and 0.1 for electrons, against a measured 1.2 and 2.8 (Supardan and colleagues, 2019)."], "against_photoemission": "This very pair wasn't compared. In the check's SiO₂ on GaN, the barrier for holes is within 0.1 eV of the median of 2 series of measurements (whose values span 1.2 eV). Nitrogen moves the valence edge, and this design may miss by another amount.", "quench_ps": 13.8, "partly_crystallised": false, "strongest_bragg_peak_of_the_cations": 0.223, "barriers_ev": {"electrons": 0.231, "holes": 1.366}, "r2scan_gap_at_one_k_point_ev": 1.468, "largest_force_left_ev_angstrom": 0.085, "structure_from_learned_potential": {"lattice_angstrom": [[9.567, 5.524, 0.0], [-9.567, 5.524, 0.0], [0.0, 0.0, 47.404]], "sites_fractional": [["Ga", 0.0039, 0.5031, 0.5906], ["Ga", 0.173, 0.8355, 0.5886], ["Ga", 0.0067, 0.0053, 0.5914], ["Ga", 0.1728, 0.3378, 0.5942], ["Ga", 0.325, 0.6578, 0.5898], ["Ga", 0.334, 0.1649, 0.5904], ["Ga", 0.501, 0.4997, 0.5929], ["Ga", 0.6692, 0.8364, 0.5928], ["Ga", 0.4995, 0.0025, 0.593], ["Ga", 0.6663, 0.3325, 0.5922], ["Ga", 0.8316, 0.6617, 0.5956], ["Ga", 0.8352, 0.1714, 0.5929], ["N", 0.1642, 0.6658, 0.5756], ["N", 0.3385, 0.0028, 0.5765], ["N", 0.1683, 0.1679, 0.5772], ["N", 0.3378, 0.4967, 0.5771], ["N", 0.4979, 0.8309, 0.5805], ["N", 0.5018, 0.3335, 0.5788], ["N", 0.6705, 0.6696, 0.5799], ["N", 0.8365, 0.0034, 0.5797], ["N", 0.6676, 0.1666, 0.5781], ["N", 0.8324, 0.5017, 0.5783], ["N", 0.9987, 0.8313, 0.5803], ["N", 0.0049, 0.335, 0.5789], ["Ga", 0.1658, 0.6657, 0.5358], ["Ga", 0.3349, 0.0011, 0.5363], ["Ga", 0.167, 0.1674, 0.537], ["Ga", 0.3335, 0.4982, 0.537], ["Ga", 0.4997, 0.8333, 0.538], ["Ga", 0.5006, 0.3336, 0.5375], ["Ga", 0.6673, 0.6667, 0.5382], ["Ga", 0.8341, 0.0012, 0.5378], ["Ga", 0.6669, 0.1669, 0.5375], ["Ga", 0.8329, 0.5006, 0.5375], ["Ga", 0.9987, 0.8321, 0.5379], ["Ga", 0.0014, 0.3335, 0.5378], ["N", 0.0, 0.5, 0.5236], ["N", 0.1667, 0.8333, 0.5236], ["N", 0.0, 0.0, 0.5236], ["N", 0.1667, 0.3333, 0.5236], ["N", 0.3333, 0.6667, 0.5236], ["N", 0.3333, 0.1667, 0.5236], ["N", 0.5, 0.5, 0.5236], ["N", 0.6667, 0.8333, 0.5236], ["N", 0.5, 0.0, 0.5236], ["N", 0.6667, 0.3333, 0.5236], ["N", 0.8333, 0.6667, 0.5236], ["N", 0.8333, 0.1667, 0.5236], ["Ga", 0.0, 0.5, 0.4823], ["Ga", 0.1667, 0.8333, 0.4823], ["Ga", 0.0, 0.0, 0.4823], ["Ga", 0.1667, 0.3333, 0.4823], ["Ga", 0.3333, 0.6667, 0.4823], ["Ga", 0.3333, 0.1667, 0.4823], ["Ga", 0.5, 0.5, 0.4823], ["Ga", 0.6667, 0.8333, 0.4823], ["Ga", 0.5, 0.0, 0.4823], ["Ga", 0.6667, 0.3333, 0.4823], ["Ga", 0.8333, 0.6667, 0.4823], ["Ga", 0.8333, 0.1667, 0.4823], ["N", 0.1667, 0.6667, 0.4688], ["N", 0.3333, 1.0, 0.4688], ["N", 0.1667, 0.1667, 0.4688], ["N", 0.3333, 0.5, 0.4688], ["N", 0.5, 0.8333, 0.4688], ["N", 0.5, 0.3333, 0.4688], ["N", 0.6667, 0.6667, 0.4688], ["N", 0.8333, 1.0, 0.4688], ["N", 0.6667, 0.1667, 0.4688], ["N", 0.8333, 0.5, 0.4688], ["N", 0.0, 0.8333, 0.4688], ["N", 1.0, 0.3333, 0.4688], ["Ga", 0.1667, 0.6667, 0.4275], ["Ga", 0.3333, 1.0, 0.4275], ["Ga", 0.1667, 0.1667, 0.4275], ["Ga", 0.3333, 0.5, 0.4275], ["Ga", 0.5, 0.8333, 0.4275], ["Ga", 0.5, 0.3333, 0.4275], ["Ga", 0.6667, 0.6667, 0.4275], ["Ga", 0.8333, 1.0, 0.4275], ["Ga", 0.6667, 0.1667, 0.4275], ["Ga", 0.8333, 0.5, 0.4275], ["Ga", 0.0, 0.8333, 0.4275], ["Ga", 1.0, 0.3333, 0.4275], ["N", 0.0, 0.5, 0.414], ["N", 0.1667, 0.8333, 0.414], ["N", 0.0, 0.0, 0.414], ["N", 0.1667, 0.3333, 0.414], ["N", 0.3333, 0.6667, 0.414], ["N", 0.3333, 0.1667, 0.414], ["N", 0.5, 0.5, 0.414], ["N", 0.6667, 0.8333, 0.414], ["N", 0.5, 0.0, 0.414], ["N", 0.6667, 0.3333, 0.414], ["N", 0.8333, 0.6667, 0.414], ["N", 0.8333, 0.1667, 0.414], ["Ga", 0.0, 0.5, 0.3727], ["Ga", 0.1667, 0.8333, 0.3727], ["Ga", 0.0, 0.0, 0.3727], ["Ga", 0.1667, 0.3333, 0.3727], ["Ga", 0.3333, 0.6667, 0.3727], ["Ga", 0.3333, 0.1667, 0.3727], ["Ga", 0.5, 0.5, 0.3727], ["Ga", 0.6667, 0.8333, 0.3727], ["Ga", 0.5, 0.0, 0.3727], ["Ga", 0.6667, 0.3333, 0.3727], ["Ga", 0.8333, 0.6667, 0.3727], ["Ga", 0.8333, 0.1667, 0.3727], ["N", 0.1667, 0.6667, 0.3592], ["N", 0.3333, 1.0, 0.3592], ["N", 0.1667, 0.1667, 0.3592], ["N", 0.3333, 0.5, 0.3592], ["N", 0.5, 0.8333, 0.3592], ["N", 0.5, 0.3333, 0.3592], ["N", 0.6667, 0.6667, 0.3592], ["N", 0.8333, 1.0, 0.3592], ["N", 0.6667, 0.1667, 0.3592], ["N", 0.8333, 0.5, 0.3592], ["N", 0.0, 0.8333, 0.3592], ["N", 1.0, 0.3333, 0.3592], ["H", 0.3333, 1.0, 0.3377], ["H", 0.1667, 0.1667, 0.3377], ["H", 0.3333, 0.5, 0.3377], ["H", 0.5, 0.8333, 0.3377], ["H", 0.6667, 0.6667, 0.3377], ["H", 0.6667, 0.1667, 0.3377], ["H", 0.8333, 0.5, 0.3377], ["H", 0.0, 0.8333, 0.3377], ["H", 1.0, 0.3333, 0.3377], ["Ga", 0.0008, 0.5073, 0.9987], ["Ga", 0.1487, 0.8186, 0.0003], ["Ga", 0.007, 0.9978, 0.9985], ["Ga", 0.1637, 0.339, 0.9995], ["Ga", 0.3334, 0.6714, 0.0024], ["Ga", 0.3307, 0.167, 0.9985], ["Ga", 0.4925, 0.5016, 0.9985], ["Ga", 0.6679, 0.8385, 0.0004], ["Ga", 0.4943, 0.9978, 0.0024], ["Ga", 0.6617, 0.3326, 0.0008], ["Ga", 0.8234, 0.6618, 0.9985], ["Ga", 0.828, 0.1657, 0.001], ["N", 0.1656, 0.6636, 0.0158], ["N", 0.3216, 0.9926, 0.0122], ["N", 0.1659, 0.1714, 0.0127], ["N", 0.332, 0.5021, 0.0141], ["N", 0.5021, 0.8357, 0.0153], ["N", 0.4957, 0.3353, 0.0126], ["N", 0.6606, 0.6669, 0.0125], ["N", 0.8409, 0.0047, 0.0128], ["N", 0.6619, 0.1653, 0.0146], ["N", 0.8309, 0.4988, 0.0134], ["N", 0.9886, 0.8261, 0.0143], ["N", 0.9924, 0.3349, 0.0126], ["Ga", 0.1662, 0.6659, 0.0557], ["Ga", 0.3309, 0.9986, 0.0542], ["Ga", 0.1663, 0.1673, 0.0539], ["Ga", 0.3335, 0.5, 0.0548], ["Ga", 0.5005, 0.8333, 0.0555], ["Ga", 0.4991, 0.3338, 0.0541], ["Ga", 0.6661, 0.6663, 0.054], ["Ga", 0.8353, 0.0008, 0.0543], ["Ga", 0.6665, 0.1668, 0.0553], ["Ga", 0.834, 0.5003, 0.0543], ["Ga", 0.998, 0.8321, 0.0547], ["Ga", 0.9993, 0.3344, 0.0542], ["N", 0.0, 0.5, 0.0683], ["N", 0.1667, 0.8333, 0.0683], ["N", 0.0, 0.0, 0.0683], ["N", 0.1667, 0.3333, 0.0683], ["N", 0.3333, 0.6667, 0.0683], ["N", 0.3333, 0.1667, 0.0683], ["N", 0.5, 0.5, 0.0683], ["N", 0.6667, 0.8333, 0.0683], ["N", 0.5, 0.0, 0.0683], ["N", 0.6667, 0.3333, 0.0683], ["N", 0.8333, 0.6667, 0.0683], ["N", 0.8333, 0.1667, 0.0683], ["Ga", 0.0, 0.5, 0.1096], ["Ga", 0.1667, 0.8333, 0.1096], ["Ga", 0.0, 0.0, 0.1096], ["Ga", 0.1667, 0.3333, 0.1096], ["Ga", 0.3333, 0.6667, 0.1096], ["Ga", 0.3333, 0.1667, 0.1096], ["Ga", 0.5, 0.5, 0.1096], ["Ga", 0.6667, 0.8333, 0.1096], ["Ga", 0.5, 0.0, 0.1096], ["Ga", 0.6667, 0.3333, 0.1096], ["Ga", 0.8333, 0.6667, 0.1096], ["Ga", 0.8333, 0.1667, 0.1096], ["N", 0.1667, 0.6667, 0.1231], ["N", 0.3333, 1.0, 0.1231], ["N", 0.1667, 0.1667, 0.1231], ["N", 0.3333, 0.5, 0.1231], ["N", 0.5, 0.8333, 0.1231], ["N", 0.5, 0.3333, 0.1231], ["N", 0.6667, 0.6667, 0.1231], ["N", 0.8333, 1.0, 0.1231], ["N", 0.6667, 0.1667, 0.1231], ["N", 0.8333, 0.5, 0.1231], ["N", 0.0, 0.8333, 0.1231], ["N", 1.0, 0.3333, 0.1231], ["Ga", 0.1667, 0.6667, 0.1644], ["Ga", 0.3333, 1.0, 0.1644], ["Ga", 0.1667, 0.1667, 0.1644], ["Ga", 0.3333, 0.5, 0.1644], ["Ga", 0.5, 0.8333, 0.1644], ["Ga", 0.5, 0.3333, 0.1644], ["Ga", 0.6667, 0.6667, 0.1644], ["Ga", 0.8333, 1.0, 0.1644], ["Ga", 0.6667, 0.1667, 0.1644], ["Ga", 0.8333, 0.5, 0.1644], ["Ga", 0.0, 0.8333, 0.1644], ["Ga", 1.0, 0.3333, 0.1644], ["N", 0.0, 0.5, 0.1779], ["N", 0.1667, 0.8333, 0.1779], ["N", 0.0, 0.0, 0.1779], ["N", 0.1667, 0.3333, 0.1779], ["N", 0.3333, 0.6667, 0.1779], ["N", 0.3333, 0.1667, 0.1779], ["N", 0.5, 0.5, 0.1779], ["N", 0.6667, 0.8333, 0.1779], ["N", 0.5, 0.0, 0.1779], ["N", 0.6667, 0.3333, 0.1779], ["N", 0.8333, 0.6667, 0.1779], ["N", 0.8333, 0.1667, 0.1779], ["Ga", 0.0, 0.5, 0.2192], ["Ga", 0.1667, 0.8333, 0.2192], ["Ga", 0.0, 0.0, 0.2192], ["Ga", 0.1667, 0.3333, 0.2192], ["Ga", 0.3333, 0.6667, 0.2192], ["Ga", 0.3333, 0.1667, 0.2192], ["Ga", 0.5, 0.5, 0.2192], ["Ga", 0.6667, 0.8333, 0.2192], ["Ga", 0.5, 0.0, 0.2192], ["Ga", 0.6667, 0.3333, 0.2192], ["Ga", 0.8333, 0.6667, 0.2192], ["Ga", 0.8333, 0.1667, 0.2192], ["N", 0.1667, 0.6667, 0.2327], ["N", 0.3333, 1.0, 0.2327], ["N", 0.1667, 0.1667, 0.2327], ["N", 0.3333, 0.5, 0.2327], ["N", 0.5, 0.8333, 0.2327], ["N", 0.5, 0.3333, 0.2327], ["N", 0.6667, 0.6667, 0.2327], ["N", 0.8333, 1.0, 0.2327], ["N", 0.6667, 0.1667, 0.2327], ["N", 0.8333, 0.5, 0.2327], ["N", 0.0, 0.8333, 0.2327], ["N", 1.0, 0.3333, 0.2327], ["H", 0.3333, 1.0, 0.2542], ["H", 0.1667, 0.1667, 0.2542], ["H", 0.3333, 0.5, 0.2542], ["H", 0.5, 0.8333, 0.2542], ["H", 0.6667, 0.6667, 0.2542], ["H", 0.6667, 0.1667, 0.2542], ["H", 0.8333, 0.5, 0.2542], ["H", 0.0, 0.8333, 0.2542], ["H", 1.0, 0.3333, 0.2542], ["O", 0.1188, 0.496, 0.8345], ["N", 0.8044, 0.6256, 0.9591], ["O", 0.4314, 0.7077, 0.6543], ["N", 0.6219, 0.2918, 0.7871], ["Sn", 0.8696, 0.2591, 0.8851], ["O", 0.3865, 0.2467, 0.8414], ["Sn", 0.1636, 0.2771, 0.7641], ["Si", 0.2129, 0.8193, 0.6558], ["O", 0.461, 0.7617, 0.7712], ["O", 0.2579, 0.3718, 0.9106], ["O", 0.781, 0.159, 0.959], ["O", 0.8349, 0.206, 0.631], ["O", 0.9313, 0.902, 0.7373], ["O", 0.4362, 0.6042, 0.7181], ["Sn", 0.1967, 0.0993, 0.8494], ["O", 0.7014, 0.9836, 0.8006], ["Sn", 0.623, 0.5297, 0.6614], ["Sn", 0.3702, 0.8447, 0.9327], ["O", 0.4909, 0.4967, 0.6313], ["O", 0.0635, 0.8045, 0.6647], ["O", 0.9192, 0.4505, 0.9537], ["O", 0.9655, 0.1829, 0.9081], ["O", 0.7717, 0.5658, 0.6926], ["Si", 0.1282, 0.2243, 0.9018], ["Sn", 0.1074, 0.8289, 0.8928], ["O", 0.151, 0.16, 0.7294], ["O", 0.6921, 0.8864, 0.963], ["Sn", 0.2955, 0.5203, 0.938], ["Si", 0.6122, 0.2529, 0.7514], ["Sn", 0.545, 0.9594, 0.7772], ["O", 0.1929, 0.407, 0.7324], ["O", 0.8594, 0.3881, 0.6747], ["O", 0.6011, 0.9487, 0.6757], ["Sn", 0.3166, 0.6197, 0.7469], ["O", 0.2204, 0.4553, 0.6732], ["O", 0.1508, 0.7072, 0.8659], ["Sn", 0.8822, 0.8534, 0.6565], ["O", 0.2552, 0.9618, 0.8613], ["O", 0.7011, 0.8644, 0.6323], ["Si", 0.1311, 0.7833, 0.7306], ["Sn", 0.9432, 0.5913, 0.6664], ["O", 0.7967, 0.7204, 0.8516], ["N", 0.3348, 0.6727, 0.9087], ["O", 0.0595, 0.7821, 0.7608], ["O", 0.512, 0.9884, 0.9638], ["O", 0.7935, 0.6336, 0.7495], ["O", 0.1579, 0.1051, 0.9157], ["O", 0.4556, 0.9924, 0.8112], ["Si", 0.2022, 0.0446, 0.9427], ["O", 0.1405, 0.0342, 0.81], ["O", 0.4757, 0.5181, 0.9583], ["O", 0.1765, 0.6606, 0.6665], ["O", 0.9691, 0.6563, 0.9136], ["Sn", 0.323, 0.4136, 0.7008], ["O", 0.6612, 0.7017, 0.9061], ["Si", 0.943, 0.6156, 0.9466], ["O", 0.3486, 0.3547, 0.7813], ["Sn", 0.4728, 0.3198, 0.8053], ["Sn", 0.3057, 0.8442, 0.8359], ["N", 0.7615, 0.2147, 0.8479], ["O", 0.687, 0.3449, 0.6315], ["O", 0.0697, 0.6923, 0.9692], ["Sn", 0.6267, 0.5537, 0.8662], ["O", 0.3062, 0.1305, 0.6283], ["O", 0.8958, 0.5093, 0.8519], ["O", 0.6183, 0.4416, 0.8995], ["Si", 0.0577, 0.002, 0.7161], ["O", 0.9597, 0.489, 0.6289], ["O", 0.0681, 0.9689, 0.964], ["O", 0.9691, 0.9862, 0.6874], ["O", 0.1856, 0.4969, 0.7798], ["N", 0.2374, 0.9224, 0.9263], ["N", 0.819, 0.6557, 0.6384], ["O", 0.6167, 0.1064, 0.7484], ["O", 0.2297, 0.5527, 0.621], ["O", 0.1528, 0.3856, 0.9636], ["O", 0.5426, 0.16, 0.6825], ["O", 0.4744, 0.8654, 0.8568], ["O", 0.5291, 0.0318, 0.6306], ["Si", 0.9831, 0.0017, 0.8021], ["O", 0.4939, 0.6181, 0.8598], ["Si", 0.1913, 0.1575, 0.6433], ["O", 0.9427, 0.4755, 0.7944], ["O", 0.8904, 0.844, 0.7896], ["Si", 0.107, 0.5469, 0.8028], ["Si", 0.7726, 0.3004, 0.9461], ["O", 0.0374, 0.4452, 0.8875], ["Sn", 0.6589, 0.0088, 0.8393], ["N", 0.1787, 0.9442, 0.7153], ["Si", 0.9147, 0.7874, 0.7603], ["Si", 0.0491, 0.5371, 0.8606], ["Sn", 0.5315, 0.7657, 0.8896], ["Si", 0.5946, 0.8143, 0.6603], ["O", 0.2391, 0.8289, 0.6232], ["O", 0.99, 0.6357, 0.7159], ["O", 0.3474, 0.9299, 0.6732], ["O", 0.9128, 0.9945, 0.8325], ["Sn", 0.3667, 0.1253, 0.7015], ["O", 0.1721, 0.2799, 0.6305], ["O", 0.6397, 0.4545, 0.8304], ["O", 0.3352, 0.6935, 0.9642], ["O", 0.7345, 0.9183, 0.8685], ["O", 0.7489, 0.2743, 0.9133], ["O", 0.4837, 0.3925, 0.6896], ["Sn", 0.64, 0.5573, 0.9332], ["Si", 0.6504, 0.99, 0.9478], ["Si", 0.2667, 0.5863, 0.6535], ["O", 0.7433, 0.3839, 0.7343], ["O", 0.4616, 0.2201, 0.7378], ["Si", 0.5162, 0.0257, 0.6638], ["O", 0.0318, 0.011, 0.6323], ["N", 0.578, 0.9427, 0.9155], ["Sn", 0.7774, 0.3804, 0.8207], ["O", 0.2386, 0.1805, 0.6772], ["O", 0.3343, 0.1606, 0.9602], ["O", 0.9985, 0.1323, 0.7835], ["O", 0.1952, 0.7183, 0.8048], ["O", 0.6713, 0.7376, 0.6763], ["Si", 0.8565, 0.8806, 0.8583], ["O", 0.1319, 0.2125, 0.8674], ["Si", 0.8259, 0.3376, 0.6419], ["O", 0.6507, 0.3102, 0.9623], ["O", 0.0076, 0.9241, 0.8745], ["O", 0.2541, 0.7484, 0.7324], ["Si", 0.8167, 0.5449, 0.7248]]}, "structure_after_r2scan": {"lattice_angstrom": [[9.567, 5.524, 0.0], [-9.567, 5.524, 0.0], [0.0, 0.0, 47.404]], "sites_fractional": [["Ga", 0.0055, 0.5031, 0.5906], ["Ga", 0.1746, 0.8359, 0.5887], ["Ga", 0.0092, 0.0055, 0.5913], ["Ga", 0.1741, 0.336, 0.5946], ["Ga", 0.3266, 0.6569, 0.5898], ["Ga", 0.3364, 0.1659, 0.5899], ["Ga", 0.5029, 0.5006, 0.5922], ["Ga", 0.6716, 0.8372, 0.5927], ["Ga", 0.5013, 0.0027, 0.593], ["Ga", 0.6678, 0.3332, 0.5922], ["Ga", 0.8347, 0.6634, 0.5948], ["Ga", 0.8366, 0.1716, 0.5927], ["N", 0.1664, 0.6663, 0.576], ["N", 0.34, 0.0023, 0.5766], ["N", 0.1699, 0.1681, 0.5772], ["N", 0.3381, 0.4959, 0.5772], ["N", 0.4996, 0.8309, 0.5807], ["N", 0.5043, 0.3348, 0.5786], ["N", 0.6727, 0.6708, 0.5797], ["N", 0.8387, 0.0042, 0.5797], ["N", 0.6686, 0.1672, 0.5783], ["N", 0.8343, 0.5017, 0.5784], ["N", 0.001, 0.8322, 0.58], ["N", 0.0069, 0.3353, 0.5792], ["Ga", 0.1661, 0.6659, 0.5359], ["Ga", 0.3351, 0.001, 0.5363], ["Ga", 0.1671, 0.1676, 0.5369], ["Ga", 0.3334, 0.4979, 0.5369], ["Ga", 0.4999, 0.8334, 0.5379], ["Ga", 0.501, 0.3339, 0.5373], ["Ga", 0.6677, 0.667, 0.5379], ["Ga", 0.8344, 0.0013, 0.5377], ["Ga", 0.6669, 0.1671, 0.5374], ["Ga", 0.8331, 0.5006, 0.5374], ["Ga", 0.9991, 0.8324, 0.5377], ["Ga", 0.0018, 0.3335, 0.5378], ["N", 0.0, 0.5, 0.5236], ["N", 0.1667, 0.8333, 0.5236], ["N", 0.0, 0.0, 0.5236], ["N", 0.1667, 0.3333, 0.5236], ["N", 0.3333, 0.6667, 0.5236], ["N", 0.3333, 0.1667, 0.5236], ["N", 0.5, 0.5, 0.5236], ["N", 0.6667, 0.8333, 0.5236], ["N", 0.5, 0.0, 0.5236], ["N", 0.6667, 0.3333, 0.5236], ["N", 0.8333, 0.6667, 0.5236], ["N", 0.8333, 0.1667, 0.5236], ["Ga", 0.0, 0.5, 0.4823], ["Ga", 0.1667, 0.8333, 0.4823], ["Ga", 0.0, 0.0, 0.4823], ["Ga", 0.1667, 0.3333, 0.4823], ["Ga", 0.3333, 0.6667, 0.4823], ["Ga", 0.3333, 0.1667, 0.4823], ["Ga", 0.5, 0.5, 0.4823], ["Ga", 0.6667, 0.8333, 0.4823], ["Ga", 0.5, 0.0, 0.4823], ["Ga", 0.6667, 0.3333, 0.4823], ["Ga", 0.8333, 0.6667, 0.4823], ["Ga", 0.8333, 0.1667, 0.4823], ["N", 0.1667, 0.6667, 0.4688], ["N", 0.3333, 1.0, 0.4688], ["N", 0.1667, 0.1667, 0.4688], ["N", 0.3333, 0.5, 0.4688], ["N", 0.5, 0.8333, 0.4688], ["N", 0.5, 0.3333, 0.4688], ["N", 0.6667, 0.6667, 0.4688], ["N", 0.8333, 1.0, 0.4688], ["N", 0.6667, 0.1667, 0.4688], ["N", 0.8333, 0.5, 0.4688], ["N", 0.0, 0.8333, 0.4688], ["N", 1.0, 0.3333, 0.4688], ["Ga", 0.1667, 0.6667, 0.4275], ["Ga", 0.3333, 1.0, 0.4275], ["Ga", 0.1667, 0.1667, 0.4275], ["Ga", 0.3333, 0.5, 0.4275], ["Ga", 0.5, 0.8333, 0.4275], ["Ga", 0.5, 0.3333, 0.4275], ["Ga", 0.6667, 0.6667, 0.4275], ["Ga", 0.8333, 1.0, 0.4275], ["Ga", 0.6667, 0.1667, 0.4275], ["Ga", 0.8333, 0.5, 0.4275], ["Ga", 0.0, 0.8333, 0.4275], ["Ga", 1.0, 0.3333, 0.4275], ["N", 0.0, 0.5, 0.414], ["N", 0.1667, 0.8333, 0.414], ["N", 0.0, 0.0, 0.414], ["N", 0.1667, 0.3333, 0.414], ["N", 0.3333, 0.6667, 0.414], ["N", 0.3333, 0.1667, 0.414], ["N", 0.5, 0.5, 0.414], ["N", 0.6667, 0.8333, 0.414], ["N", 0.5, 0.0, 0.414], ["N", 0.6667, 0.3333, 0.414], ["N", 0.8333, 0.6667, 0.414], ["N", 0.8333, 0.1667, 0.414], ["Ga", 0.0, 0.5, 0.3727], ["Ga", 0.1667, 0.8333, 0.3727], ["Ga", 0.0, 0.0, 0.3727], ["Ga", 0.1667, 0.3333, 0.3727], ["Ga", 0.3333, 0.6667, 0.3727], ["Ga", 0.3333, 0.1667, 0.3727], ["Ga", 0.5, 0.5, 0.3727], ["Ga", 0.6667, 0.8333, 0.3727], ["Ga", 0.5, 0.0, 0.3727], ["Ga", 0.6667, 0.3333, 0.3727], ["Ga", 0.8333, 0.6667, 0.3727], ["Ga", 0.8333, 0.1667, 0.3727], ["N", 0.1667, 0.6667, 0.3592], ["N", 0.3333, 1.0, 0.3592], ["N", 0.1667, 0.1667, 0.3592], ["N", 0.3333, 0.5, 0.3592], ["N", 0.5, 0.8333, 0.3592], ["N", 0.5, 0.3333, 0.3592], ["N", 0.6667, 0.6667, 0.3592], ["N", 0.8333, 1.0, 0.3592], ["N", 0.6667, 0.1667, 0.3592], ["N", 0.8333, 0.5, 0.3592], ["N", 0.0, 0.8333, 0.3592], ["N", 1.0, 0.3333, 0.3592], ["H", 0.3333, 1.0, 0.3377], ["H", 0.1667, 0.1667, 0.3377], ["H", 0.3333, 0.5, 0.3377], ["H", 0.5, 0.8333, 0.3377], ["H", 0.6667, 0.6667, 0.3377], ["H", 0.6667, 0.1667, 0.3377], ["H", 0.8333, 0.5, 0.3377], ["H", 0.0, 0.8333, 0.3377], ["H", 1.0, 0.3333, 0.3377], ["Ga", 0.0024, 0.5099, 0.9995], ["Ga", 0.148, 0.8175, 0.0004], ["Ga", 0.0074, 0.9977, 0.9985], ["Ga", 0.1628, 0.339, 0.9994], ["Ga", 0.3337, 0.6714, 0.0023], ["Ga", 0.3302, 0.1665, 0.9982], ["Ga", 0.4917, 0.501, 0.9987], ["Ga", 0.6682, 0.8387, 0.0004], ["Ga", 0.4942, 0.9975, 0.0023], ["Ga", 0.6613, 0.3322, 0.0008], ["Ga", 0.8227, 0.6611, 0.9984], ["Ga", 0.8281, 0.1658, 0.0009], ["N", 0.1673, 0.6653, 0.0161], ["N", 0.3217, 0.9926, 0.012], ["N", 0.166, 0.1715, 0.0124], ["N", 0.3311, 0.5019, 0.014], ["N", 0.5023, 0.8358, 0.0151], ["N", 0.4953, 0.335, 0.0125], ["N", 0.6602, 0.6666, 0.0123], ["N", 0.8413, 0.0051, 0.0125], ["N", 0.6619, 0.1651, 0.0144], ["N", 0.8304, 0.4985, 0.0134], ["N", 0.9884, 0.8256, 0.0141], ["N", 0.9921, 0.3355, 0.0125], ["Ga", 0.1667, 0.6664, 0.056], ["Ga", 0.3308, 0.9987, 0.0541], ["Ga", 0.1664, 0.1674, 0.0539], ["Ga", 0.3334, 0.5001, 0.0548], ["Ga", 0.5005, 0.8333, 0.0555], ["Ga", 0.4989, 0.3338, 0.0542], ["Ga", 0.666, 0.6664, 0.0541], ["Ga", 0.8354, 0.001, 0.0543], ["Ga", 0.6665, 0.1668, 0.0553], ["Ga", 0.8337, 0.5004, 0.0544], ["Ga", 0.998, 0.8321, 0.0547], ["Ga", 0.9992, 0.3343, 0.0543], ["N", 0.0, 0.5, 0.0683], ["N", 0.1667, 0.8333, 0.0683], ["N", 0.0, 0.0, 0.0683], ["N", 0.1667, 0.3333, 0.0683], ["N", 0.3333, 0.6667, 0.0683], ["N", 0.3333, 0.1667, 0.0683], ["N", 0.5, 0.5, 0.0683], ["N", 0.6667, 0.8333, 0.0683], ["N", 0.5, 0.0, 0.0683], ["N", 0.6667, 0.3333, 0.0683], ["N", 0.8333, 0.6667, 0.0683], ["N", 0.8333, 0.1667, 0.0683], ["Ga", 0.0, 0.5, 0.1096], ["Ga", 0.1667, 0.8333, 0.1096], ["Ga", 0.0, 0.0, 0.1096], ["Ga", 0.1667, 0.3333, 0.1096], ["Ga", 0.3333, 0.6667, 0.1096], ["Ga", 0.3333, 0.1667, 0.1096], ["Ga", 0.5, 0.5, 0.1096], ["Ga", 0.6667, 0.8333, 0.1096], ["Ga", 0.5, 0.0, 0.1096], ["Ga", 0.6667, 0.3333, 0.1096], ["Ga", 0.8333, 0.6667, 0.1096], ["Ga", 0.8333, 0.1667, 0.1096], ["N", 0.1667, 0.6667, 0.1231], ["N", 0.3333, 1.0, 0.1231], ["N", 0.1667, 0.1667, 0.1231], ["N", 0.3333, 0.5, 0.1231], ["N", 0.5, 0.8333, 0.1231], ["N", 0.5, 0.3333, 0.1231], ["N", 0.6667, 0.6667, 0.1231], ["N", 0.8333, 1.0, 0.1231], ["N", 0.6667, 0.1667, 0.1231], ["N", 0.8333, 0.5, 0.1231], ["N", 0.0, 0.8333, 0.1231], ["N", 1.0, 0.3333, 0.1231], ["Ga", 0.1667, 0.6667, 0.1644], ["Ga", 0.3333, 1.0, 0.1644], ["Ga", 0.1667, 0.1667, 0.1644], ["Ga", 0.3333, 0.5, 0.1644], ["Ga", 0.5, 0.8333, 0.1644], ["Ga", 0.5, 0.3333, 0.1644], ["Ga", 0.6667, 0.6667, 0.1644], ["Ga", 0.8333, 1.0, 0.1644], ["Ga", 0.6667, 0.1667, 0.1644], ["Ga", 0.8333, 0.5, 0.1644], ["Ga", 0.0, 0.8333, 0.1644], ["Ga", 1.0, 0.3333, 0.1644], ["N", 0.0, 0.5, 0.1779], ["N", 0.1667, 0.8333, 0.1779], ["N", 0.0, 0.0, 0.1779], ["N", 0.1667, 0.3333, 0.1779], ["N", 0.3333, 0.6667, 0.1779], ["N", 0.3333, 0.1667, 0.1779], ["N", 0.5, 0.5, 0.1779], ["N", 0.6667, 0.8333, 0.1779], ["N", 0.5, 0.0, 0.1779], ["N", 0.6667, 0.3333, 0.1779], ["N", 0.8333, 0.6667, 0.1779], ["N", 0.8333, 0.1667, 0.1779], ["Ga", 0.0, 0.5, 0.2192], ["Ga", 0.1667, 0.8333, 0.2192], ["Ga", 0.0, 0.0, 0.2192], ["Ga", 0.1667, 0.3333, 0.2192], ["Ga", 0.3333, 0.6667, 0.2192], ["Ga", 0.3333, 0.1667, 0.2192], ["Ga", 0.5, 0.5, 0.2192], ["Ga", 0.6667, 0.8333, 0.2192], ["Ga", 0.5, 0.0, 0.2192], ["Ga", 0.6667, 0.3333, 0.2192], ["Ga", 0.8333, 0.6667, 0.2192], ["Ga", 0.8333, 0.1667, 0.2192], ["N", 0.1667, 0.6667, 0.2327], ["N", 0.3333, 1.0, 0.2327], ["N", 0.1667, 0.1667, 0.2327], ["N", 0.3333, 0.5, 0.2327], ["N", 0.5, 0.8333, 0.2327], ["N", 0.5, 0.3333, 0.2327], ["N", 0.6667, 0.6667, 0.2327], ["N", 0.8333, 1.0, 0.2327], ["N", 0.6667, 0.1667, 0.2327], ["N", 0.8333, 0.5, 0.2327], ["N", 0.0, 0.8333, 0.2327], ["N", 1.0, 0.3333, 0.2327], ["H", 0.3333, 1.0, 0.2542], ["H", 0.1667, 0.1667, 0.2542], ["H", 0.3333, 0.5, 0.2542], ["H", 0.5, 0.8333, 0.2542], ["H", 0.6667, 0.6667, 0.2542], ["H", 0.6667, 0.1667, 0.2542], ["H", 0.8333, 0.5, 0.2542], ["H", 0.0, 0.8333, 0.2542], ["H", 1.0, 0.3333, 0.2542], ["O", 0.1133, 0.483, 0.8364], ["N", 0.8025, 0.6247, 0.9588], ["O", 0.4377, 0.7165, 0.6537], ["N", 0.6204, 0.2804, 0.7869], ["Sn", 0.8684, 0.2581, 0.8867], ["O", 0.3807, 0.2394, 0.8423], ["Sn", 0.1672, 0.2763, 0.7647], ["Si", 0.2122, 0.8171, 0.6571], ["O", 0.4556, 0.7708, 0.778], ["O", 0.2552, 0.366, 0.9105], ["O", 0.7759, 0.1564, 0.9587], ["O", 0.8332, 0.2051, 0.6308], ["O", 0.9166, 0.8885, 0.7354], ["O", 0.4549, 0.6594, 0.7212], ["Sn", 0.1923, 0.0916, 0.8502], ["O", 0.6948, 0.0088, 0.7999], ["Sn", 0.6326, 0.5327, 0.6594], ["Sn", 0.3683, 0.8396, 0.9327], ["O", 0.4976, 0.5039, 0.6306], ["O", 0.064, 0.8009, 0.6677], ["O", 0.9108, 0.4447, 0.9516], ["O", 0.9631, 0.1776, 0.9086], ["O", 0.7789, 0.5675, 0.6924], ["Si", 0.1252, 0.2184, 0.9018], ["Sn", 0.1084, 0.8251, 0.8929], ["O", 0.1297, 0.1532, 0.7312], ["O", 0.69, 0.8845, 0.9629], ["Sn", 0.2925, 0.5162, 0.9377], ["Si", 0.6077, 0.251, 0.7504], ["Sn", 0.5289, 0.9715, 0.7786], ["O", 0.237, 0.4254, 0.7352], ["O", 0.8628, 0.3866, 0.6749], ["O", 0.6071, 0.9533, 0.6757], ["Sn", 0.3211, 0.6331, 0.7521], ["O", 0.2455, 0.4669, 0.6745], ["O", 0.1507, 0.7027, 0.866], ["Sn", 0.8881, 0.8555, 0.6565], ["O", 0.2538, 0.9565, 0.8618], ["O", 0.7088, 0.868, 0.6325], ["Si", 0.1244, 0.7839, 0.7336], ["Sn", 0.9466, 0.5895, 0.6665], ["O", 0.7898, 0.71, 0.8509], ["N", 0.3292, 0.667, 0.9082], ["O", 0.0472, 0.7825, 0.7631], ["O", 0.5094, 0.9852, 0.9635], ["O", 0.7836, 0.6267, 0.7498], ["O", 0.1551, 0.0976, 0.9148], ["O", 0.4109, 0.9945, 0.8075], ["Si", 0.2009, 0.0409, 0.9425], ["O", 0.1226, 0.0195, 0.812], ["O", 0.4721, 0.5139, 0.9582], ["O", 0.1789, 0.6581, 0.6671], ["O", 0.967, 0.6552, 0.9134], ["Sn", 0.3721, 0.4753, 0.7035], ["O", 0.6529, 0.6924, 0.906], ["Si", 0.9388, 0.6102, 0.9463], ["O", 0.3467, 0.3393, 0.7831], ["Sn", 0.4692, 0.3, 0.8062], ["Sn", 0.3028, 0.8412, 0.8351], ["N", 0.7666, 0.2096, 0.849], ["O", 0.6892, 0.3484, 0.632], ["O", 0.0638, 0.6828, 0.9696], ["Sn", 0.6202, 0.5444, 0.8663], ["O", 0.317, 0.1394, 0.6278], ["O", 0.8944, 0.5037, 0.8523], ["O", 0.6137, 0.4344, 0.8998], ["Si", 0.0492, 0.9995, 0.7167], ["O", 0.9617, 0.4886, 0.6292], ["O", 0.067, 0.967, 0.9638], ["O", 0.9671, 0.9888, 0.6872], ["O", 0.1821, 0.4861, 0.7812], ["N", 0.236, 0.9177, 0.9266], ["N", 0.8278, 0.66, 0.638], ["O", 0.6009, 0.0992, 0.7464], ["O", 0.2324, 0.5537, 0.6215], ["O", 0.1492, 0.3837, 0.9633], ["O", 0.539, 0.1587, 0.6828], ["O", 0.4796, 0.8653, 0.8533], ["O", 0.5247, 0.0271, 0.631], ["Si", 0.9727, 0.0002, 0.8026], ["O", 0.4906, 0.6125, 0.8592], ["Si", 0.1987, 0.1575, 0.6437], ["O", 0.9386, 0.4581, 0.7952], ["O", 0.8741, 0.8474, 0.7883], ["Si", 0.1015, 0.5323, 0.8046], ["Si", 0.7643, 0.2955, 0.9457], ["O", 0.0339, 0.4451, 0.8897], ["Sn", 0.6788, 0.0055, 0.8405], ["N", 0.1729, 0.9433, 0.7176], ["Si", 0.901, 0.7835, 0.7602], ["Si", 0.0471, 0.5323, 0.8618], ["Sn", 0.5249, 0.7584, 0.8893], ["Si", 0.6015, 0.8196, 0.6602], ["O", 0.2286, 0.8283, 0.6245], ["O", 0.9903, 0.6336, 0.7186], ["O", 0.3479, 0.926, 0.6745], ["O", 0.8902, 0.9835, 0.8324], ["Sn", 0.3589, 0.1138, 0.7021], ["O", 0.174, 0.2782, 0.6312], ["O", 0.6348, 0.4388, 0.8314], ["O", 0.3318, 0.6895, 0.9639], ["O", 0.7331, 0.9079, 0.8708], ["O", 0.7357, 0.263, 0.913], ["O", 0.4969, 0.4143, 0.6896], ["Sn", 0.6363, 0.5515, 0.9334], ["Si", 0.6474, 0.9868, 0.9475], ["Si", 0.2747, 0.5907, 0.6536], ["O", 0.7414, 0.3818, 0.7341], ["O", 0.4593, 0.2258, 0.7368], ["Si", 0.5167, 0.0252, 0.6643], ["O", 0.0398, 0.0088, 0.6321], ["N", 0.5739, 0.9357, 0.9153], ["Sn", 0.7757, 0.3694, 0.8216], ["O", 0.24, 0.1627, 0.6771], ["O", 0.3318, 0.1595, 0.9598], ["O", 0.0007, 0.1398, 0.7857], ["O", 0.1855, 0.7028, 0.806], ["O", 0.6721, 0.7365, 0.676], ["Si", 0.8511, 0.8691, 0.8586], ["O", 0.1243, 0.2042, 0.8674], ["Si", 0.8273, 0.3375, 0.6421], ["O", 0.645, 0.308, 0.9622], ["O", 0.0032, 0.9144, 0.8736], ["O", 0.2509, 0.7543, 0.7371], ["Si", 0.8165, 0.544, 0.7251]]}, "definitions": "The barrier for holes is the channel's valence edge less the insulator's, and that for electrons is the insulator's conduction edge less the channel's. By our own rule, the glass's valence edge passes over one filled level for every 20 anions, which in oxides usually puts it 0.2 to 0.7 eV under the highest, and with nitrogen can put it further. Its conduction edge passes over up to as many empty levels that are spread over fewer than ten atoms.", "run_times": ["r²SCAN and HSE06 on the channel's crystal (4 atoms): 11 s on 16 vCPUs (Intel Xeon).", "melt, quench and vibrations of the glass with PET-MAD, 6 runs (116 atoms): 1,373 to 2,577 s each on 4 vCPUs (AMD EPYC, Intel Xeon).", "r²SCAN relaxation of the glass in the DFT code, 6 runs (116 atoms): 417 to 807 s each on 16 vCPUs (AMD EPYC, Intel Xeon).", "levels of the glass in the DFT code, once with HSE06 and twice with dielectric-dependent PBE0, 6 runs (116 atoms): 296 to 894 s each on 16 vCPUs (AMD EPYC, Intel Xeon).", "melt and quench of the insulator on the channel with PET-MAD, 10 runs (293 atoms): 794 to 1,781 s each on 16 vCPUs (AMD EPYC, Intel Xeon).", "r²SCAN relaxation of the stack in the DFT code, 10 runs (383 atoms): 383 to 1,593 s each on 16 vCPUs (AMD EPYC, Intel Xeon)."]}